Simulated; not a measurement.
{"formula": "AgScTe2", "space_group": "R3m", "property": "Pockels effect", "method": {"name": "r²SCAN perturbation theory for χ⁽²⁾, the Raman tensors and the Born charges, and r²SCAN+rVV10 finite displacements for the vibrations at Γ, in a clamped cell at 0 K and at low optical frequency", "program": "The DFT code, with our own scripts for combining those by Veithen, Gonze and Ghosez's formula", "known_error": "In our tests on three crystals whose gaps in r²SCAN are under 1.5 eV, CdSe's r was 0.9 times the measured one, GaAs's 1.4 times, and CuCl's had the wrong sign."}, "notes": ["r is in Voigt's notation, with x along a and z along c. Symmetry gives the entries that aren't listed, and all change sign in the inverted crystal.", "Each largest value is over all polarisations of the light and directions of the field. The field's sense, which isn't given, is the one that makes r positive, and its parts' signs follow that.", "A field E changes the refractive index n by −n³rE/2.", "If spin–orbit coupling, which this response leaves out, makes the real gap narrower than r²SCAN's is without it, the electrons' response is probably larger, and if it closes or inverts the gap these values don't hold.", "The remaining notes are on the crystal's structure and ground state.", "r²SCAN+rVV10 puts Cu's and Ag's filled d levels too high, so such a compound's gap is typically 0.6 to 1.1 eV too narrow, and can close.", "With spin–orbit coupling a gap in r²SCAN+rVV10 is usually too narrow, so it needn't be nearer the real one than the gap without."], "caution": "The crystal's structure or ground state is in some doubt; see the notes after the results.", "values": {"largest_r_pm_per_V": 1.27, "largest_n3r_pm_per_V": 39.9, "largest_n3r_over_the_permittivity_along_the_field_pm_per_V": 3.38, "of_the_largest_r": {"light_polarised": "along c", "field": "along c", "electrons_part_pm_per_V": 1.54, "ions_part_pm_per_V": -0.26, "clamped_permittivity_along_the_field": 11.8, "vibrations_that_give_most": [{"frequency_cm-1": 119, "part_pm_per_V": -0.36, "kinetic_energy": "65% on Te and 35% on Ag"}, {"frequency_cm-1": 159, "part_pm_per_V": 0.27, "kinetic_energy": "58% on Te and 39% on Ag"}, {"frequency_cm-1": 246, "part_pm_per_V": -0.17, "kinetic_energy": "85% on Sc and 15% on Te"}]}, "r_pm_per_V": {"r33": 1.27, "r22": -0.85, "r13": -0.09, "r51": 0.07}, "electrons_parts_pm_per_V": {"r33": 1.54, "r22": -0.45, "r13": 0.54, "r51": 0.6}, "ions_parts_pm_per_V": {"r33": -0.26, "r22": -0.4, "r13": -0.63, "r51": -0.53}, "refractive_indices_for_light_polarised": {"across c": 3.331, "along c": 3.152}}, "structure": {"cell": {"a": 4.229, "c": 22.278}, "sites": [["Ag", "3a", 0, 0, 0], ["Sc", "3a", 0, 0, 0.1425], ["Te", "3a", 0, 0, 0.3983], ["Te", "3a", 0, 0, 0.879]], "relaxed_in": "r²SCAN+rVV10", "starting_structure": "a calculated one from the Open Quantum Materials Database"}, "ground_state": {"method": "r²SCAN+rVV10", "program": "dft", "energy_above_hull_meV_per_atom": 21, "magnetic_order": "none"}, "notes_on_the_results": {"notes": ["The electrons' response keeps r²SCAN's own gap, which is about 0.5 eV on its k-mesh, though a mesh can miss the band edges. The cell is clamped, as above its acoustic resonances, so the part that a piezoelectric strain adds is left out.", "The product n³r is largest for about the same light and field as r.", "The ratio of n³r to the clamped permittivity along the field is largest for about the same light and field as r.", "The remaining notes are on the crystal's structure and ground state.", "Another structure of this formula, one built by analogy with a form of AgScSe₂, in space group P-3m1, lies 17 meV per atom below the crystal."]}, "run_times": {"this_property": ["r²SCAN DFPT Raman tensors and χ⁽²⁾ with their ground state (4 atoms, 6×6×6 k-mesh, 12×12×12 k-mesh for the density and further k-points of its own for the field's response): 2.6 min on 16 vCPUs (AMD EPYC).", "r²SCAN+rVV10 finite-difference Γ-point phonons with their ground state (4 atoms, 242 k-points): 17 s on 16 vCPUs (AMD EPYC).", "r²SCAN DFPT permittivity and Born charges with their ground state (4 atoms, 242 k-points, 512-point k-mesh for the density and further k-points of its own for the field's response): 3.1 min on 4 vCPUs (Intel Xeon).", "Together these used 58 vCPU-minutes."]}}